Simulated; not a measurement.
{"formula": "CdICl", "space_group": "P2_1/m", "property": "spin–orbit splittings at the band edges", "method": {"name": "r²SCAN with spin–orbit coupling", "program": "our DFT code", "known_error": "In our tests on 11 semiconductors with no atom heavier than tellurium, r²SCAN's split-off energies were typically 5% under the measured ones (in Carrier and Wei, arXiv:cond-mat/0403409), while its gaps are usually too narrow, and its spin splittings have had only one test against measurement (Sakano et al., arXiv:1205.3005)."}, "notes": ["The bands, and so the gap, were made self-consistent with spin–orbit coupling, with no atom moved.", "The crystal has an inversion, which with time reversal keeps every level twofold, so no band's spins are split.", "Coordinates of k are in the reciprocal axes of the conventional cell.", "The remaining notes are on the crystal's structure and ground state.", "The gap of a halide in r²SCAN+rVV10 is typically 25 to 35% too narrow, by our tests.", "With spin–orbit coupling a gap in r²SCAN+rVV10 is usually too narrow, so it needn't be nearer the real one than the gap without."], "structure": {"cell": {"a": 6.891, "b": 4.08, "c": 6.758, "beta": 95.69}, "sites": [["Cd", "2e", 0.2453, 0.25, 0.5037], ["I", "2e", 0.6087, 0.25, 0.7663], ["Cl", "2e", 0.8989, 0.25, 0.2964]], "relaxed_in": "r²SCAN+rVV10", "starting_structure": "a calculated one from the Alexandria database"}, "values": {"r²SCAN_gap_without_the_coupling_eV": 2.97, "r²SCAN_gap_with_the_coupling_eV": 2.8, "valence_top_at": "zone-boundary point k = (0.5, 0, 0)", "conduction_bottom_at": "Γ", "valence_spin_splitting_meV": 0, "valence_spin_splitting_coefficient_α_eV_Å": 0, "conduction_spin_splitting_meV": 0, "conduction_spin_splitting_coefficient_α_eV_Å": 0}, "ground_state": {"method": "r²SCAN+rVV10", "program": "our DFT code", "energy_above_hull_meV_per_atom": 16, "magnetic_order": "none"}, "notes_on_the_results": {"notes": ["Without the coupling, neither edge is a threefold level that lies clear of the other bands, so no split-off energy is given.", "The remaining notes are on the crystal's structure and ground state.", "An estimate puts this formula's other structure higher. It rests on a stored DFT result in VASP's r²SCAN, shifted by a fit to the scale of our DFT code's r²SCAN+rVV10. Only the shift depends on a structure that a learned potential relaxed."]}, "run_times": {"this_property": ["Our DFT code, r²SCAN single point, 2 runs (6 atoms): 10 s (48 k-points) and 21 s (192 k-points) on 4 vCPUs (Intel Xeon).", "Our DFT code, r²SCAN single point with band energies, 2 runs (6 atoms, 48 k-points): 19 s (bands at 120 k-points) and 21 s (bands at 10 k-points) on 4 vCPUs (Intel Xeon).", "Our DFT code, r²SCAN+SOC single point with band energies (6 atoms, 48 k-points, with a search for the band edges over many further k-points): 13 s on 16 vCPUs (Intel Xeon).", "Together these used 8.2 vCPU-minutes."]}}